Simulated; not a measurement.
{"formula": "YBiO3", "space_group": "R3c", "property": "spontaneous polarisation and its reversal", "method": {"name": "r²SCAN, by the Berry phase along a path from a relaxed non-polar structure, at 0 K", "program": "The DFT code, with our own scripts for that structure, the path, the branch and the barrier", "known_error": "In our tests on 22 ferroelectric phases, the polarisation at 0 K was typically 28% from the one measured at finite temperature and usually too high, by half or more in all five with barriers under 5 meV per atom. At worst it was 6.6 times the measured one in SrBi₂Ta₂O₉ and 3.5 times in Sn₂P₂S₆, or 1.9 and 2.3 times other published values, which we took up only after seeing those misses. No measurement tests the barrier or the field."}, "notes": ["The polarisation is the change from the reference, a non-polar structure halfway to the reversed crystal, on the one branch that the Berry phase follows over 7 points of a path from there to the crystal, which are interpolated and not relaxed. It is the charge that this route carries, and one that moves other atoms, or turns whole molecules, can give another size or the opposite sign.", "The reference was relaxed with its symmetry held, and is given with its own axes, origin and order of sites.", "The shifts of the crystal's sites run from the reference to the crystal, and are measured from the mean of the O atoms.", "The reference is the top of the path. Another route could be easier.", "The ideal field comes from the path's steepest slope of the energy against the polarisation, with the whole crystal turning over at once. Real crystals switch at far lower fields, by moving the walls between domains, if they don't break down first.", "Of three far references that were found, DFT was given only the two that a learned potential, PET-OMat, chose after relaxing each itself. No value here is the potential's.", "Where a cation has a lone pair, as Pb, Bi and Sn can, r²SCAN can greatly overstate the polar distortion, as it did in PbTiO₃ and Sn₂P₂S₆.", "The values leave out spin–orbit coupling.", "The remaining notes are on the crystal's structure and ground state.", "With spin–orbit coupling a gap in r²SCAN is usually too narrow, so it needn't be nearer the real one than the gap without."], "caution": "Some of these results are doubtful; see the notes after them.", "structure": {"cell": {"a": 6.055, "c": 15.025}, "sites": [["Y", "6a", 0, 0, 0], ["Bi", "6a", 0, 0, 0.2119], ["O", "18b", 0.0464, 0.2907, 0.1118]], "relaxed_in": "r²SCAN", "starting_structure": "a calculated one from the Materials Project"}, "values": {"spontaneous_polarisation_μC_per_cm2": 113, "switching_barrier_upper_bound_meV_per_atom": 145, "polar_well_depth_upper_bound_meV_per_atom": 145, "ideal_switching_field_upper_bound_MV_per_cm": 18.7, "its_components_along_the_axes_μC_per_cm2": {"c": -113}, "quanta_between_branches_μC_per_cm2": {"c": 151}, "shifts_along_the_polarisation_Å": {"Y": 0.43, "Bi": 1.0, "O": 0.0}, "reference_band_gap_eV": 1.9, "reference_energy_above_the_crystal_meV_per_atom": 145, "reference_structure": {"space_group": "R-3c", "cell": {"a": 6.011, "c": 14.692}, "sites": [["Y", "6b", 0, 0, 0], ["Bi", "6a", 0, 0, 0.25], ["O", "18e", 0.375, 0, 0.25]]}}, "ground_state": {"method": "r²SCAN", "program": "dft", "energy_above_hull_meV_per_atom": 65, "magnetic_order": "none"}, "notes_on_the_results": {"notes": ["The path has a gap at every point that was calculated.", "Another reference, in space group R-3c, lies 299 meV per atom above the crystal. Its unrelaxed path's barrier is 299 meV per atom. By that route the polarisation would be 38.1 μC/cm² along +c, since other atoms end in other places, and so more or less charge is carried across the crystal.", "The search went on to far references, which take a large shear, or a shift of over 1.2 Å for some atom or 0.56 Å as a root mean square. Their paths' values are printed only for comparison, since a real crystal may well not switch by so long a route.", "A far one, in space group Imma, lies 265 meV per atom above the crystal. Its unrelaxed path's barrier is 540 meV per atom, and it carries 38.1 μC/cm².", "A far one, in space group Pm-3m, lies 679 meV per atom above the crystal. Its unrelaxed path's barrier is 679 meV per atom, and it carries 113 μC/cm².", "The remaining notes are on the crystal's structure and ground state.", "Another structure of this formula, one built by analogy in space group C2/c, lies 14 meV per atom below the crystal.", "Without spin–orbit coupling, a wide gap in r²SCAN of an oxide of Bi is typically within about 10% of the measured edge of absorption."]}, "run_times": {"this_property": ["r²SCAN relaxation, 7 runs (10 atoms): from 5 s (5×5×5 k-mesh, 2 steps) to 13 s (4×4×4 k-mesh, 12 steps) on 4 vCPUs (AMD EPYC), summing to 53 s.", "r²SCAN relaxation (10 atoms, 245 k-points, 2 steps): 7 s on 16 vCPUs (AMD EPYC).", "r²SCAN single point, 4 runs: from 3 s (5 atoms, 500 k-points) to 6 s (10 atoms, 6×6×6 k-mesh) on 4 vCPUs (AMD EPYC), summing to 18 s.", "r²SCAN single point with band energies, 12 runs: from 4 s (5 atoms, 7×7×7 k-mesh, bands at 16 k-points) to 10 s (10 atoms, 4×4×4 k-mesh, bands at 117 k-points) on 4 vCPUs (AMD EPYC), summing to 73 s.", "r²SCAN single point with Berry-phase polarisation, 31 runs (10 atoms): from 14 s to 72 s (both of those: 6×6×6 k-mesh) on 4 vCPUs, summing to 18 min.", "The learned potential PET-OMat, screening of polarisation-switching paths (10 atoms, 3 paths): 17 s on 4 vCPUs (AMD EPYC).", "Together these used 84 vCPU-minutes."]}}